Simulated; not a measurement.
{"material": "amorphous Ge₃₉Sb₂₇Se₃₄", "family": "infrared chalcogenide glasses", "design": {"base": "Se", "second": "Ge", "second_percent": 39, "third": "Sb", "third_percent": 27, "fourth": null, "fourth_percent": 0}, "nominal_atomic_percent": {"Ge": 39.0, "Sb": 27.0, "Se": 34.0}, "method": "One cell of this glass, which learned potentials quenched from the melt and DFT then relaxed. One cell's values scatter about the glass's. The melts were cooled under a load, which was chosen to bring six trial glasses near their measured densities. So fast a quench leaves more disorder than a real glass has, and the composition may really crystallise or unmix. VASP then calculated the cells in r²SCAN+rVV10 at one k-point, without spin. A cell counts as relaxed if no force is over 0.15 eV/Å. A learned potential proposes how the ions follow a strain or a field, and directions in which it slides are pinned. That can leave one cell's modulus a fifth too high. The moduli are Voigt's averages, an upper bound. Neighbours are counted within 0.4 Å of the sum of their covalent radii but not across four-membered rings, and their means are over the atoms. The mean bond length averages each kind of bond's median. The formation energy is from the elements' crystals and molecules, whose runs had their own cutoff and k-meshes, with no correction. The electrons' responses are plain r²SCAN's. The spectrum is of independent electrons on a finer mesh, with the empty bands raised by HSE06's shift. Tauc's line is fitted where α is 100,000 to 400,000 per cm. The index is at 1550 nm, from that spectrum alone. The index leaves out the defects' absorption, below the Tauc gap or under 0.25 eV in r²SCAN. A nearly gapless cell's index can be a fifth from the others'.", "check_against_measurements": {"summary": "Against measurements on chalcogenide films and glasses, this method's mean error, and its root-mean-square error in a change, were: density 3% low and 4% (32 cases, and 1 with no value); Young's modulus 14% low and 20% (32 cases); index 7% high and 11% (18 cases); dielectric constant κ 4% high and 24% (8 cases, and 2 with no value); Tauc gap 22% low and 29% (27 cases). Over amorphous materials of all sorts, they were 1% high and 2% for 50 bond lengths, and 1% high and 13% for 53 coordination numbers. Between like materials the Tauc gap did no better than predicting no change. There were too few cases to judge dielectric constant κ. No formation energy or thermal conductivity was compared.", "properties": {"density": {"bar": "met", "least_change_taken_as_resolved": "10%"}, "Young's modulus": {"bar": "missed, with an error in a change of 20%, against a bar of 13% and 44% for predicting no change", "least_change_taken_as_resolved": "22%"}, "refractive index": {"bar": "missed, with an error in a change of 11%, against a bar of 3.5% and 22% for predicting no change", "least_change_taken_as_resolved": "13%"}, "mean bond length": {"bar": "missed, with an error in a change of 2.7% among films, against a bar of 2% and 22% for predicting no change", "least_change_taken_as_resolved": "4%"}, "mean coordination number": {"bar": "missed, with an error in a change of 13% (15% among films), against a bar of 10% and 69% for predicting no change", "least_change_taken_as_resolved": "17%"}}, "failed": {"Tauc gap, between like materials": "an error in a change of 29%, against a bar of 9% and 24% for predicting no change"}}, "atoms_in_the_cell": {"Ge": 40, "Sb": 28, "Se": 35}, "density_g_per_cm3": 5.26, "youngs_modulus_gpa": 33.258, "mean_coordination": 3.126, "mean_bond_length_angstrom": 2.584, "formation_energy_ev_per_atom": -0.019, "refractive_index": 4.637, "tauc_gap_ev": 0.368, "bulk_modulus_gpa": 25.38, "shear_modulus_gpa": 12.975, "hse06_gap_between_levels_at_gamma_ev": 0.292, "failures": ["It gave no response to a field. Its gap in r²SCAN is under 0.25 eV, which is too narrow for a finite field."], "structure_from_the_learned_potential": {"cubic_cell_side_angstrom": 14.199, "positions_angstrom": {"Ge": [[8.306, 1.74, 3.458], [0.78, 7.534, 1.697], [13.108, 2.574, 4.574], [2.188, 13.407, 2.147], [9.647, 9.841, 1.248], [8.182, 4.17, 4.619], [0.458, 13.673, 5.585], [4.745, 13.766, 4.355], [9.319, 11.78, 7.501], [9.434, 1.108, 0.013], [3.292, 4.655, 0.917], [1.644, 4.969, 4.147], [3.642, 7.546, 12.524], [11.831, 5.148, 12.429], [1.121, 5.602, 0.245], [11.301, 13.072, 8.348], [9.782, 4.825, 1.422], [7.222, 8.94, 12.596], [1.157, 11.189, 2.526], [12.962, 10.464, 2.05], [13.231, 13.125, 11.589], [9.115, 0.405, 5.564], [10.091, 10.839, 11.608], [8.161, 7.22, 8.199], [7.523, 3.674, 11.805], [13.46, 9.794, 10.254], [7.297, 12.875, 8.391], [1.479, 0.453, 0.156], [2.625, 9.17, 1.862], [3.186, 0.928, 8.359], [2.333, 6.404, 7.342], [5.064, 11.785, 8.408], [8.535, 2.621, 8.168], [6.737, 9.285, 3.582], [1.462, 6.446, 12.186], [5.979, 0.383, 1.008], [10.477, 8.371, 3.126], [1.825, 4.15, 6.396], [1.446, 10.774, 13.276], [3.842, 5.9, 9.153]], "Sb": [[11.913, 3.289, 10.516], [1.133, 12.79, 9.884], [4.611, 3.474, 11.983], [2.232, 4.406, 10.635], [13.04, 0.424, 13.8], [2.586, 8.605, 5.896], [11.763, 6.255, 7.099], [11.795, 6.059, 2.726], [5.278, 9.429, 7.186], [13.642, 5.123, 9.035], [7.632, 13.106, 11.045], [13.517, 11.567, 7.979], [4.717, 8.174, 10.157], [6.689, 6.059, 6.229], [4.787, 12.505, 10.978], [4.037, 2.672, 6.51], [4.355, 7.904, 3.552], [0.265, 7.216, 4.273], [9.969, 9.177, 7.523], [14.175, 2.527, 12.167], [11.002, 4.387, 4.956], [4.193, 4.993, 3.379], [5.245, 5.764, 13.703], [5.748, 4.241, 8.252], [13.275, 7.126, 11.123], [7.195, 6.88, 10.69], [3.62, 2.135, 0.163], [13.177, 4.062, 0.234]], "Se": [[11.087, 11.757, 1.228], [12.104, 9.731, 4.185], [9.519, 12.312, 5.191], [5.708, 1.687, 3.144], [5.962, 10.923, 5.119], [11.186, 13.901, 10.581], [13.062, 8.503, 0.626], [1.006, 1.193, 9.272], [7.381, 10.471, 1.604], [12.692, 10.898, 12.336], [9.557, 5.312, 13.249], [9.868, 5.531, 8.707], [7.371, 2.481, 14.0], [7.107, 0.674, 7.039], [7.442, 10.435, 10.6], [2.485, 13.069, 12.897], [8.493, 1.853, 10.472], [4.409, 12.528, 2.115], [12.79, 0.282, 4.062], [3.334, 12.978, 7.243], [9.721, 8.86, 13.231], [4.705, 0.819, 10.177], [14.116, 2.74, 6.751], [3.751, 9.594, 13.92], [7.718, 5.307, 2.516], [0.488, 3.281, 2.921], [1.72, 10.061, 10.934], [10.714, 8.991, 10.021], [8.67, 8.319, 4.688], [10.765, 1.112, 7.264], [2.356, 0.556, 4.131], [8.423, 13.94, 1.866], [10.43, 2.541, 1.905], [0.738, 8.065, 7.985], [0.872, 11.303, 4.867]]}}, "structure_relaxed_by_dft": {"cubic_cell_side_angstrom": 14.205, "positions_angstrom": {"Ge": [[8.389, 1.684, 3.189], [0.799, 7.554, 1.719], [13.098, 2.627, 4.572], [2.202, 13.472, 2.164], [9.682, 9.803, 1.304], [8.043, 3.996, 4.702], [0.48, 13.707, 5.62], [4.799, 13.796, 4.374], [9.26, 11.757, 7.507], [9.448, 1.054, 14.107], [3.387, 4.663, 0.936], [1.618, 5.072, 4.07], [3.682, 7.582, 12.588], [11.827, 5.18, 12.526], [1.186, 5.591, 0.302], [11.241, 13.044, 8.372], [9.749, 4.768, 1.442], [7.304, 8.937, 12.585], [1.148, 11.244, 2.539], [12.988, 10.43, 2.029], [13.153, 13.137, 11.654], [9.197, 0.383, 5.419], [10.135, 10.823, 11.634], [8.171, 7.308, 8.19], [7.473, 3.613, 11.704], [13.648, 9.757, 10.209], [7.237, 12.913, 8.364], [1.397, 0.513, 0.179], [2.618, 9.189, 1.89], [3.102, 0.939, 8.304], [2.303, 6.5, 7.385], [5.003, 11.838, 8.386], [8.598, 2.543, 8.042], [6.781, 9.256, 3.668], [1.499, 6.459, 12.254], [5.935, 0.317, 0.944], [10.528, 8.279, 3.124], [1.821, 4.291, 6.337], [1.424, 10.735, 13.288], [3.821, 5.925, 9.178]], "Sb": [[11.836, 3.395, 10.532], [1.088, 12.905, 9.994], [4.615, 3.549, 11.975], [2.207, 4.411, 10.687], [12.891, 0.496, 13.831], [2.694, 8.682, 5.929], [11.673, 6.202, 7.101], [11.852, 5.945, 2.694], [5.328, 9.426, 7.288], [13.599, 5.212, 9.078], [7.478, 13.122, 11.083], [13.574, 11.642, 8.045], [4.696, 8.21, 10.194], [6.769, 6.114, 6.187], [4.659, 12.507, 10.95], [4.002, 2.74, 6.505], [4.37, 7.909, 3.609], [0.199, 7.335, 4.316], [10.079, 9.201, 7.514], [14.095, 2.541, 12.148], [10.931, 4.345, 4.937], [4.211, 4.975, 3.432], [5.329, 5.778, 13.702], [5.735, 4.318, 8.231], [13.298, 7.174, 11.24], [7.205, 6.946, 10.673], [3.657, 2.121, 0.123], [13.245, 4.047, 0.321]], "Se": [[11.105, 11.753, 1.299], [12.166, 9.677, 4.191], [9.556, 12.26, 5.195], [5.696, 1.66, 3.069], [6.051, 10.912, 5.195], [11.061, 13.783, 10.632], [13.056, 8.462, 0.611], [0.856, 1.159, 9.129], [7.405, 10.432, 1.687], [12.808, 10.847, 12.345], [9.503, 5.286, 13.298], [9.796, 5.502, 8.743], [7.339, 2.412, 13.9], [7.145, 0.623, 6.897], [7.615, 10.47, 10.62], [2.467, 13.056, 13.051], [8.486, 1.817, 10.379], [4.405, 12.51, 2.148], [12.814, 0.314, 4.101], [3.254, 12.972, 7.205], [9.763, 8.819, 13.296], [4.605, 0.827, 10.15], [14.031, 3.044, 6.752], [3.812, 9.604, 13.982], [7.674, 5.17, 2.563], [0.569, 3.206, 2.97], [1.85, 10.046, 10.957], [10.887, 9.052, 9.982], [8.696, 8.226, 4.698], [10.801, 1.078, 7.233], [2.407, 0.576, 4.185], [8.411, 13.788, 1.684], [10.6, 2.491, 1.713], [0.62, 8.107, 7.954], [0.788, 11.346, 4.877]]}}, "run_times": ["melt and quench on a learned NEP in LAMMPS, and an anneal on PET-MAD-S 1.6, 6 runs (97 to 103 atoms): 1,399 to 1,545 s each on 4 vCPUs (AMD EPYC).", "r²SCAN+rVV10 relaxation in VASP, 6 runs (97 to 103 atoms): 460 to 1,234 s each on 16 vCPUs (AMD EPYC, Intel Xeon).", "r²SCAN response to a field in VASP, 3 runs (97 to 103 atoms): 1,911 to 3,601 s each on 16 vCPUs (Intel Xeon).", "r²SCAN+rVV10 force constants in VASP, 3 runs (97 to 103 atoms): 517 to 712 s each on 16 vCPUs (AMD EPYC).", "r²SCAN+rVV10 elastic constants in VASP, 6 runs (97 to 103 atoms): 545 to 1,200 s each on 16 vCPUs (AMD EPYC, Intel Xeon).", "HSE06 levels in VASP, 4 runs (97 to 103 atoms): 169 to 288 s each on 16 vCPUs (AMD EPYC).", "r²SCAN optical spectrum in VASP, 4 runs (97 to 103 atoms): 332 to 573 s each on 16 vCPUs (AMD EPYC, Intel Xeon).", "r²SCAN response to a field in VASP, with no result: 91 s on 16 vCPUs (AMD EPYC)."]}